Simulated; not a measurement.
{"formula": "CdThI6", "space_group": "P-31m", "property": "electric field gradients and quadrupole couplings", "method": {"name": "r²SCAN+rVV10", "program": "dft", "known_error": "In our tests on 74 crystals, 83 quadrupole couplings of various elements lay typically 10% from the measured ones, and within 25% four times in five, though small ones can be far off."}, "notes": ["The gradients are for atoms at rest. Vzz is the tensor's principal value of largest size. A coupling is the size of eQVzz/h, for the isotope's tabulated quadrupole moment Q (Stone, IAEA, INDC(NDS)-0833, 2021).", "Spin–orbit coupling is left out, which can move the gradients at and beside Th and I. In our tests it moved some heavy elements' by next to nothing, and Bi's in Bi₂Se₃ by over half.", "We haven't compared a gradient at Th with measurement, so the known error doesn't cover it.", "The remaining notes are on the crystal's structure and ground state.", "The gap of a halide in r²SCAN+rVV10 is typically 25 to 35% too narrow, by our tests."], "caution": "Some of these results are doubtful; see the notes after them.", "values": {"sites": {"Cd": {"Vzz_1e21_V_per_m2": -1.35, "asymmetry": 0.0}, "Th": {"Vzz_1e21_V_per_m2": -4.36, "asymmetry": 0.0, "isotope": "229Th", "quadrupole_coupling_size_MHz": 328, "highest_NQR_line_MHz": 98.5}, "I": {"Vzz_1e21_V_per_m2": 22.3, "asymmetry": 0.92, "Vzz_axis": "towards a neighbouring Cd", "isotope": "127I", "quadrupole_coupling_size_MHz": 371, "highest_NQR_line_MHz": 99.3}}}, "structure": {"cell": {"a": 7.355, "c": 7.304}, "sites": [["Cd", "1a", 0, 0, 0], ["Th", "1b", 0, 0, 0.5], ["I", "6k", 0.3308, 0, 0.2428]], "relaxed_in": "r²SCAN+rVV10", "starting_structure": "a calculated one from the Alexandria database"}, "ground_state": {"method": "r²SCAN+rVV10", "program": "dft", "energy_above_hull_meV_per_atom": 40, "magnetic_order": "none"}, "notes_on_the_results": {"notes": ["By Löwdin's projections, I's p orbital along the axis of Vzz holds 1.72 electrons, and the two across it 1.80 each on average. These counts move charge from anions to cations, so they compare only between sites with like neighbours, and to about 0.03 electron. In our tests an imbalance of under 0.2 electron followed the gradient poorly.", "Where the asymmetry is near 1, Vzz's sign and axis say little.", "The remaining notes are on the crystal's structure and ground state.", "The crystal's relaxation began in space group C2/m with 8 atoms in the primitive cell, and ended within 0.03 Å of the higher symmetry of space group P-31m."]}, "run_times": {"this_property": ["r²SCAN+rVV10 single point with electric field gradients (8 atoms, 5×5×5 k-mesh): 50 s on 4 vCPUs (Intel Xeon).", "r²SCAN+rVV10 single point (8 atoms, 5×5×5 k-mesh): 68 s on 4 vCPUs (Intel Xeon).", "Together these used 7.9 vCPU-minutes."]}}